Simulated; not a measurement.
{"formula": "Ba2ZnO3", "space_group": "C2/c", "property": "barrier to an ion's migration", "of": {"ion": "O", "charge": -2, "mechanism": "vacancy", "path": "the easiest"}, "method": {"name": "HSE06 in a supercell, on paths from nudged elastic bands in the learned potential PET-MAD", "program": "The DFT code, with UPET 0.3.1 and ASE 3.30 for the paths", "known_error": "In our tests on 21 barriers of charged defects in insulators, nearly all of them vacancies, HSE06 missed the measured one by 0.16 eV on average and was too low in 17, where r²SCAN missed by 0.13 eV."}, "notes": ["The barrier is the least energy, above the lowest form of one isolated vacancy, at which the hops that were found join into an endless path. The energy to make the vacancy, its binding to other defects, and zero-point motion are left out.", "The supercell has 72 atoms and repeats every 10.5 Å, with the crystal's lattice held. The vacancy is made by removing O²⁻, against a uniform background charge, so no polaron goes with it. The lattice is r²SCAN's, and HSE06's own could give another barrier. The potential has no notion of charge, so its own energies may be those of another charge.", "The potential's own values come from structures that the learned potential PET-MAD relaxed and DFT didn't. The potential was trained on r²SCAN, and has no notion of charge.", "HSE06 samples the supercell's whole zone with one special k-point.", "The limiting hop is that of DFT's path, and needn't be the one that sets the potential's own barrier.", "Within one search, any second potential only recalculates the energies, with no atom moved, and its figures aren't given here.", "An element's sites are numbered in the order in which the structure lists them.", "Fixed settings of the search for hops, unless a run says otherwise: BFGS relaxes the defect's forms to 0.015 eV/Å or for 150 steps, whichever comes first. A band starts with 5 to 9 images between its ends, and has springs of 1 eV/Å² and the improved tangent. FIRE moves it to 0.3 eV/Å or for 25 steps, and then, with its top image climbing and looser limits for the others, to 0.04 eV/Å or for 80 steps. A band that passes a resting place is split there. A top image that hasn't settled is then moved on its own, by BFGS. A hop is given up if its ends relax to other places, if over 0.12 eV/Å is left on its top image, or if an atom jumps over 2.2 Å between images. In a larger cell BFGS relaxes each form and saddle to 0.01 eV/Å or for 110 steps, with a saddle kept from moving along its band. Any band still running 120 minutes into the search is stopped, and so is any relaxation at 180 minutes.", "Fixed settings of DFT's correction of a hop: it takes up to 10 quasi-Newton steps, which start from the potential's force constants and move no atom over 0.2 Å. They end once the next is predicted to change the energy by under 0.02 eV, or 0.06 after the last that is allowed, and that change is added. A saddle whose first forces reach 0.15 eV/Å (rms) is also tested by a step off it, if any step is left. HSE06 takes its own such steps after the semilocal functional's, from that one's geometry and force constants wherever it has settled the cell.", "The remaining notes are on the crystal's structure and ground state.", "The gap in r²SCAN is typically 20 to 30% too narrow, by our tests."], "caution": "Some of these results are doubtful; see the notes after them.", "values": {"barrier_eV": 0.55, "path_crosses_the_crystal": "along a", "hops_calculated_in_DFT": [{"between": "O3 and O3", "length_Å": 3.53, "direction": "in the ac plane", "saddle_above_the_lowest_form_eV": 0.48}, {"between": "O2 and O4", "length_Å": 3.06, "saddle_above_the_lowest_form_eV": 0.54}, {"between": "O1 and O3", "length_Å": 3.09, "saddle_above_the_lowest_form_eV": 0.55}, {"between": "O2 and O3", "length_Å": 3.48, "saddle_above_the_lowest_form_eV": 0.66}, {"between": "O4 and O3", "length_Å": 3.59, "saddle_above_the_lowest_form_eV": 0.85}, {"between": "O2 and O1", "length_Å": 3.12, "direction": "in the ab plane", "saddle_above_the_lowest_form_eV": 0.92}, {"between": "O4 and O4", "length_Å": 3.55, "saddle_above_the_lowest_form_eV": 0.92}, {"between": "O1 and O4", "length_Å": 3.29, "direction": "along ⟨2 1 −2⟩", "saddle_above_the_lowest_form_eV": 1.0}], "energy_above_the_lowest_form_eV": {"O2": 0.0, "O1": 0.05, "O4": 0.15, "O3": 0.23}, "neighbours_of_the_moving_ion": {"at_the_limiting_saddle": "1 Zn at 1.82 Å and 2 Ba at 2.48 to 2.58 Å", "nearest_other_atom_there": "Zn at 3.14 Å", "nearest_Zn_there_had_they_not_moved": "1.59 Å", "nearest_Zn_when_it_is_on_its_lattice_site": "1 at 1.98 Å"}, "by_the_learned_potential_alone": {"barrier_without_size_correction_eV": null, "energies_along_the_limiting_hop_without_size_correction_eV": [0.25, 0.61, 1.26, 1.57, 1.69, 1.29, 0.85], "limiting_hop_bows_by_Å": 0.5}}, "structure": {"cell": {"a": 5.849, "b": 11.374, "c": 12.585, "beta": 93.29}, "sites": [["Ba", "8f", 0.2336, 0.2051, 0.3474], ["Ba", "8f", 0.2409, 0.1037, 0.925], ["Zn", "8f", 0.2294, 0.4983, 0.8362], ["O", "4e", 0, 0.003, 0.25], ["O", "4e", 0, 0.4063, 0.25], ["O", "8f", 0.1818, 0.3297, 0.8669], ["O", "8f", 0.2271, 0.0985, 0.5352]], "relaxed_in": "r²SCAN", "starting_structure": "a measured one from the Crystallography Open Database"}, "ground_state": {"method": "r²SCAN", "program": "dft", "energy_above_hull_meV_per_atom": 0, "magnetic_order": "none"}, "notes_on_the_results": {"notes": ["As the potential relaxes it in this supercell, without DFT, the vacancy is lowest at O2. It is 0.25 eV higher at O1, 0.85 eV higher at O3 and 1.13 eV higher at O4.", "The barrier isn't corrected for the strain between the defect and its periodic copies, which is often worth 0.1 eV. The potential's correction, from a cell of 288 atoms (17.0 Å), wasn't applied, since the potential is too far from HSE06 here. By a sum over point charges, the charge's interaction with its copies makes the barrier too high by about 0.4 eV divided by the static permittivity, which wasn't calculated.", "For comparison, r²SCAN by the DFT code puts the limiting saddle 0.56 eV above the same form of the vacancy, in the same supercell, where HSE06 has 0.55.", "On the vacancy as r²SCAN had relaxed it, HSE06 found forces of 0.11 eV/Å (rms), and took 2 steps, which moved atoms by up to 0.05 Å. On the saddle as r²SCAN had relaxed it, HSE06 found forces of 0.07 eV/Å (rms), and took 1 step, which moved atoms by up to 0.05 Å.", "The potential's own barrier has no value, since the vacancy's forms shift against each other by 0.35 eV between supercells of 72 and 288 atoms. Taken as they stand, its energies give 1.75 eV in this supercell.", "The search follows a limited number of forms and hops, and can miss a lower path. Of 27 candidate hops, 19 were followed to a saddle."]}, "run_times": {"this_property": ["HSE06 single point, 27 runs: from 15 s (24 atoms, 12 k-points) to 72 s (71 atoms, 1 k-point, charged cell) on 16 vCPUs (AMD EPYC), summing to 22 min.", "r²SCAN single point, 45 runs: from 10 s (24 atoms, 12 k-points) to 27 s (71 atoms, 1 k-point, charged cell) on 4 vCPUs (AMD EPYC), summing to 13 min.", "The learned potential PET-MAD, relaxations and nudged elastic bands for a vacancy's hops (71 atoms, at least 19 paths, minima and saddles relaxed again with 287 atoms): 17 min on 16 vCPUs (Intel Xeon).", "The learned potential PET-MAD, finite-difference Hessian to precondition DFT's steps, 12 runs (71 atoms): 48 to 81 s each on 4 vCPUs (AMD EPYC), summing to 14 min.", "Together these used 12 vCPU-hours."]}}